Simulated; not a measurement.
{"formula": "Gd2TeI2", "space_group": "R-3m", "property": "magnetic ground state among collinear orders", "method": {"name": "r²SCAN+rVV10", "program": "dft", "known_error": "On compounds whose moments are Gd's in our tests, it told rightly whether a magnet has a net moment or is an antiferromagnet in 74 of 88, and gave a net moment to 14 of the 68 antiferromagnets. Its competing phases and elements may have used any of our builds. Put on one zero, their energies agreed within 0.13 meV per atom in nine of ten, but about one magnetic run in fifty ended in another state."}, "notes": ["The moments are spins alone, and a site's is that within a sphere whose radius is about 0.4 of its atom's shortest bond.", "The values with spin–orbit coupling rest on a further run, with no atom moved and the spins started along c. All the others leave it out.", "Without a U, r²SCAN+rVV10 can turn an insulating oxide or halide with moments into a metal."], "caution": "Some of these results are doubtful; see the notes after them.", "values": {"magnetic_order": "antiferromagnetic", "kind_of_order_is_decided_in_this_method": true, "net_moment_μB_per_formula_unit": 0.0, "site_moments_μB": {"Gd": [7.14, -7.14]}, "with_spin_orbit": {"sizes_of_spin_moments_μB": {"Gd": 7.12}}, "without_it_on_the_same_k_points": {"sizes_of_spin_moments_μB": {"Gd": 7.14}}, "list_of_orders": [{"order": "the ground state's order (spins opposed in 1/3 of the Gd–Gd pairs at 4.19 Å, all at 6.03 Å and all at 7.26 Å)", "energy_meV_per_magnetic_atom": -45}, {"order": "spins opposed in 1/3 of the Gd–Gd pairs at 4.19 Å, all at 6.03 Å and none at 7.26 Å", "energy_meV_per_magnetic_atom": -45}, {"order": "spins opposed in all of the Gd–Gd pairs at 4.19 Å, all at 6.03 Å and none at 7.26 Å", "energy_meV_per_magnetic_atom": -29}, {"order": "spins opposed in all of the Gd–Gd pairs at 4.19 Å, all at 6.03 Å and all at 7.26 Å", "energy_meV_per_magnetic_atom": -29}, {"order": "parallel spins", "energy_meV_per_magnetic_atom": 0}]}, "structure": {"cell": {"a": 4.353, "c": 31.782}, "sites": [["Gd", "6c", 0, 0, 0.386], ["Te", "3a", 0, 0, 0], ["I", "6c", 0, 0, 0.2196]], "relaxed_in": "r²SCAN+rVV10", "starting_structure": "a calculated one from the Alexandria database"}, "ground_state": {"method": "r²SCAN+rVV10", "program": "dft", "energy_above_hull_meV_per_atom": 35}, "notes_on_the_results": {"notes": ["By their coarse meshes of k-points, the list's energies can be several meV off.", "Spins are opposed in 1/3 of the Gd–Gd pairs at 4.19 Å and in 2/3 at 4.35 Å. The spins form (012) layers 1.7 to 2.0 Å apart, two up and two down. The pairs that Te bridges at over 140° are Gd–Te–Gd at 6.04 Å (180°), all opposed.", "This is the lowest state found from eight collinear starts. The list's distances and energies, per Gd, are from rougher runs with fewer k-points, on the structure relaxed from parallel spins. With the two compared states relaxed and with the full k-points, this state lies 43 meV per Gd below parallel spins. The list leaves out further states, from −9.9 up.", "In its magnetic order, a distortion strains the crystal by up to 1.9% and shifts atoms by up to 0.02 Å, which is averaged out in the structure that is given.", "r²SCAN+rVV10 can choose the wrong magnetic order in a metal."]}}